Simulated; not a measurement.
{"formula": "BaPtTaO6", "space_group": "P312", "property": "band gap", "method": {"name": "HSE06, without phonons or spin–orbit coupling", "program": "dft", "known_error": "In our one test on a magnet of a 4d or 5d metal HSE06's gap was about 2 eV wider than the measured one, and in 44 magnetic insulators of 3d metals it missed by 0.7 eV on average."}, "notes": ["HSE06 with spin–orbit coupling isn't set up here for magnets.", "Spin–orbit coupling, which is left out, may change this gap.", "The remaining notes are on the crystal's structure and ground state.", "Without a U, r²SCAN can turn an insulating oxide or halide with moments into a metal.", "The magnetic orders were compared without spin–orbit coupling, which is strong on Pt, and can change which is lowest.", "r²SCAN can give a metal moments that are too large, or that the real one lacks, and can choose the wrong order."], "caution": "Some of these results are doubtful; see the notes after them.", "structure": {"cell": {"a": 5.31, "c": 5.761}, "sites": [["Ba", "1a", 0, 0, 0], ["Pt", "1d", "1/3", "2/3", 0.5], ["Ta", "1f", "2/3", "1/3", 0.5], ["O", "6l", 0.3823, -0.0009, 0.6915]], "relaxed_in": "r²SCAN", "starting_structure": "a calculated one from the Alexandria database"}, "values": {"band_gap_eV": 0.99, "gap_type": "direct", "valence_top_at": "M", "conduction_bottom_at": "M", "least_direct_gap_eV": 0.99, "band_gap_with_spin_orbit_eV": null, "sizes_of_the_largest_moments_within_atomic_spheres_μB": {"Pt": 0.36, "O": 0.17}}, "ground_state": {"method": "r²SCAN", "program": "dft", "energy_above_hull_meV_per_atom": 113, "band_gap_eV": 0.0, "band_gap_with_spin_orbit_eV": 0.0, "magnetic_order": "ferromagnetic", "kind_of_order_is_decided_in_this_method": false}, "notes_on_the_results": {"notes": ["Both edges belong to the minority spin.", "HSE06 can hold up moments and open a false gap in a compound of a 4d or 5d metal that is really a metal, as many ruthenates and molybdates are.", "The structure was relaxed as a metal's, since r²SCAN leaves it no gap.", "The remaining notes are on the crystal's structure and ground state.", "The magnetic order is undecided, since the lowest states are too close to rank with confidence.", "A distortion to a lower symmetry strains the crystal by up to 1.0% and shifts atoms by up to 0.04 Å, which is averaged out in the structure that is given.", "Spin–orbit coupling takes the ground state's density of states at the Fermi level from 0.15 to 0.25 per eV per atom."]}, "run_times": {"this_property": ["HSE06 single point with band energies, 3 runs (9 atoms, 5×5×5 k-mesh, spin-polarised): from 73 s to 87 s (both of those: bands at 14 k-points) on 16 vCPUs (AMD EPYC), summing to 4.0 min.", "PBEsol+U single point, 6 runs (9 atoms, 3×3×3 k-mesh, spin-polarised): 8 to 9 s each on 4 vCPUs (AMD EPYC), summing to 50 s.", "PBEsol+U search for the lowest filling of the orbitals (9 atoms, 3×3×3 k-mesh, spin-polarised, light settings): 24 s on 4 vCPUs (AMD EPYC).", "Together these used 68 vCPU-minutes."]}}